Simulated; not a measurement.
{"conductor": "Ti (hcp)", "space_group": "P6_3/mmc (194)", "shape": "a free-standing (0001) film", "atoms_in_the_bare_cut's_repeat": "Ti22", "nominal_thickness_nm_at_r²SCAN's_lattice": 5.1, "series": ["The (0001) films of Ti (hcp)"], "about": "The ballistic conductance counts the channels that are open along the current, with the atoms at rest. It's the most that this perfect periodic structure could pass, with ideal contacts, and isn't a resistivity: a real line conducts far less once it's longer than a mean free path, and roughness can scatter its surface's states most.", "method": "Plane-wave PAW DFT in VASP, in r²SCAN, PBEsol and RPBE, at 450 eV, with the datasets Ti_pv, about 15 Å of vacuum and no dipole correction. The structure is r²SCAN's, and in PBEsol and RPBE it's scaled evenly to that method's own bulk volume, without being relaxed again. The self-consistent run, which gives the work function, has a Gaussian smearing of 0.06 eV, and k-points that span 60 Å or more. In its fixed potential we took the bands and their slopes at 102 k-points in r²SCAN. Our own script then continued each level linearly across its cell of that mesh, found the chemical potential at 300 K, and averaged the number of open channels over the electrons' energies. The bulk's values are calculated likewise, along the same direction. The nominal thickness is that of a layer that holds the conductor's atoms at the bulk's mean volume for an atom. The excess energy is at 0 K, over as much of the bulk crystal as its atoms make. 1 fΩ m² is 10⁻¹⁵ Ω m², and one quantum is 77.5 µS.", "structure_found_by": "It's a flat cut through the crystal. It keeps r²SCAN's bulk lattice along its plane, in the shortest repeat. PBEsol relaxed all its atoms, both as cut and from a shaken start with no symmetry. The shaken one ended no lower, to within 7 meV, so r²SCAN then relaxed the other. Longer repeats and other packings weren't searched, so it needn't be the lowest form, and a real film might reconstruct or break up. r²SCAN's relaxation has 0.1 eV of smearing, and k-points that span 40 Å or more. With those it also tried a start with parallel moments and one with mixed signs. The cell is 0.201 eV lower with moments, so it was relaxed again with them, and the other methods start from those. Each method's final run also started from larger moments, whose state is taken, with no further relaxation, if it's over 3 meV lower. Another magnetic order may be lower still.", "tests": "Our sums gave free electrons' exact conductance within 1% in one, two and three dimensions, but they can miscount at a node or a small gap, usually upwards, unless the mesh there is very fine. Several metals' bulk conductances are within about 1% of those that a second code, our DFT code, gave by another method, and CoSi's and CuAl2's within 3%. A finer mesh moved most tested bulks' by at most about 1%. In seven films, of Cu, Ru, Mo, NiAl, MoP, CoSi and NbAs, a cutoff of 600 eV, 5 Å more vacuum, denser k-points or a finer mesh for the bands moved r²SCAN's conductance by at most 1.1%, its excess energy by 0.4% and its work function by 0.03 eV (0.7%). ", "lab_check": "The conductance hasn't been checked against measurements. The work functions missed our check, on 24 clean faces of ten elements, in films of 1.5 nm or more, against Derry, Kern and Worth's recommended values (as arXiv:1902.07811 quotes them). On average r²SCAN's were 0.28 eV (5.9%) off, PBEsol's 0.20 eV (4.2%) and RPBE's 0.41 eV (8.7%), mostly too low, where our mark was 5%. Their changes between faces were 38 to 43% off, against a mark of 35%, though about 89% had the right sign.", "doubts": ["Some of these results are doubtful; see the notes after them."], "results": {"r²SCAN": {"ballistic_conductance_along": {"[11-20]": {"in_quanta_of_2e2_over_h_per_nm_of_width": 38.6, "per_area_of_the_cross_section_per_fOhm_m2": 0.587, "the_bulk's_per_fOhm_m2": 0.612, "over_the_bulk's": 0.958, "quanta_with_the_chemical_potential_shifted_by_eV": {"-0.2": 34.7, "-0.1": 35.8, "+0.1": 45.0, "+0.2": 58.4}, "percent_in_the_up_spin": 50, "conductivity_over_the_bulk's_if_all_states_had_one_lifetime": 0.898}, "[1-100]": {"in_quanta_of_2e2_over_h_per_nm_of_width": 37.9, "per_area_of_the_cross_section_per_fOhm_m2": 0.576, "the_bulk's_per_fOhm_m2": 0.595, "over_the_bulk's": 0.968, "quanta_with_the_chemical_potential_shifted_by_eV": {"-0.2": 34.3, "-0.1": 35.4, "+0.1": 43.6, "+0.2": 56.3}, "percent_in_the_up_spin": 50, "conductivity_over_the_bulk's_if_all_states_had_one_lifetime": 0.898}}, "density_of_states_at_the_chemical_potential_per_eV_and_atom_of_the_conductor": 0.794, "the_bulk's_density_of_states": 0.801, "work_function_eV": 3.99, "excess_energy_eV_per_atom": 0.084, "excess_energy_per_nominal_surface_J_m2": 1.98, "moments_in_the_atoms'_spheres_muB": {"least": -0.91, "most": 0.91, "sum": 0.0}}, "PBEsol": {"lengths_scaled_by": 0.9885, "ballistic_conductance_along": {"[11-20]": {"in_quanta_of_2e2_over_h_per_nm_of_width": 45.4, "per_area_of_the_cross_section_per_fOhm_m2": 0.698, "the_bulk's_per_fOhm_m2": 0.653, "over_the_bulk's": 1.07, "quanta_with_the_chemical_potential_shifted_by_eV": {"-0.2": 40.2, "-0.1": 41.8, "+0.1": 54.0, "+0.2": 70.3}, "percent_in_the_up_spin": 50, "conductivity_over_the_bulk's_if_all_states_had_one_lifetime": 0.939}, "[1-100]": {"in_quanta_of_2e2_over_h_per_nm_of_width": 44.1, "per_area_of_the_cross_section_per_fOhm_m2": 0.678, "the_bulk's_per_fOhm_m2": 0.63, "over_the_bulk's": 1.07, "quanta_with_the_chemical_potential_shifted_by_eV": {"-0.2": 39.5, "-0.1": 40.8, "+0.1": 52.2, "+0.2": 67.9}, "percent_in_the_up_spin": 50, "conductivity_over_the_bulk's_if_all_states_had_one_lifetime": 0.939}}, "density_of_states_at_the_chemical_potential_per_eV_and_atom_of_the_conductor": 1.06, "the_bulk's_density_of_states": 0.924, "work_function_eV": 4.52, "excess_energy_eV_per_atom": 0.09, "excess_energy_per_nominal_surface_J_m2": 2.17, "moments_in_the_atoms'_spheres_muB": {"least": -0.11, "most": 0.11, "sum": 0.0}}, "RPBE": {"lengths_scaled_by": 1.0106, "ballistic_conductance_along": {"[11-20]": {"in_quanta_of_2e2_over_h_per_nm_of_width": 40.1, "per_area_of_the_cross_section_per_fOhm_m2": 0.603, "the_bulk's_per_fOhm_m2": 0.62, "over_the_bulk's": 0.972, "quanta_with_the_chemical_potential_shifted_by_eV": {"-0.2": 36.7, "-0.1": 36.9, "+0.1": 49.8, "+0.2": 67.8}, "percent_in_the_up_spin": 50, "conductivity_over_the_bulk's_if_all_states_had_one_lifetime": 0.887}, "[1-100]": {"in_quanta_of_2e2_over_h_per_nm_of_width": 39.4, "per_area_of_the_cross_section_per_fOhm_m2": 0.593, "the_bulk's_per_fOhm_m2": 0.601, "over_the_bulk's": 0.986, "quanta_with_the_chemical_potential_shifted_by_eV": {"-0.2": 36.0, "-0.1": 36.4, "+0.1": 48.5, "+0.2": 65.1}, "percent_in_the_up_spin": 50, "conductivity_over_the_bulk's_if_all_states_had_one_lifetime": 0.887}}, "density_of_states_at_the_chemical_potential_per_eV_and_atom_of_the_conductor": 1.0, "the_bulk's_density_of_states": 0.956, "work_function_eV": 3.98, "excess_energy_eV_per_atom": 0.078, "excess_energy_per_nominal_surface_J_m2": 1.79, "moments_in_the_atoms'_spheres_muB": {"least": -0.71, "most": 0.71, "sum": 0.0}}}, "agreement_on_the_conductance_per_area": {"[11-20]": {"range_across_methods_as_percent_of_their_mean": 18, "it_is": "above the bulk's in some methods, and below it in others"}, "[1-100]": {"range_across_methods_as_percent_of_their_mean": 17, "it_is": "above the bulk's in some methods, and below it in others"}}, "inside_the_film": {"about": "In r²SCAN. The shares of the conductance along [11-20] weigh each state by its projections on the atoms' spheres, which favour d orbitals.", "layers": 22, "spacings_of_the_top_layers_in_the_bulk_and_here_A": [[2.319, 2.197], [2.319, 2.404], [2.319, 2.285]], "percent_of_the_conductance_by_layer_from_the_top": [["Ti", 4.1], ["Ti", 4.2], ["Ti", 4.6], ["Ti", 4.3], ["Ti", 4.8], ["Ti", 4.7], ["Ti", 4.7], ["Ti", 4.7], ["Ti", 4.7], ["Ti", 4.7], ["Ti", 4.6], ["Ti", 4.6], ["Ti", 4.7], ["Ti", 4.7], ["Ti", 4.7], ["Ti", 4.7], ["Ti", 4.7], ["Ti", 4.8], ["Ti", 4.3], ["Ti", 4.6], ["Ti", 4.2], ["Ti", 4.1]], "surface_states": {"about": "States with over three quarters of their weight within 5 Å of the outermost atoms. We haven't tested which of them are topological.", "percent_of_the_conductance": 3, "percent_of_the_atoms_that_lie_there": 27}}, "structure_in_r²SCAN": {"repeat_A": [[2.9357, 0.0, 0.0], [1.4679, 2.5424, 0.0]], "currents'_directions": {"[11-20]": [1.0, 0.0, 0.0], "[1-100]": [0.0, -1.0, 0.0]}, "atoms_A": [["Ti", 2.936, 1.695, 7.609], ["Ti", 1.468, 0.847, 9.807], ["Ti", 2.936, 1.695, 12.21], ["Ti", 1.468, 0.847, 14.495], ["Ti", 2.936, 1.695, 16.814], ["Ti", 1.468, 0.847, 19.127], ["Ti", 2.936, 1.695, 21.438], ["Ti", 1.468, 0.847, 23.755], ["Ti", 2.936, 1.695, 26.067], ["Ti", 1.468, 0.847, 28.382], ["Ti", 2.936, 1.695, 30.693], ["Ti", 1.468, 0.847, 33.007], ["Ti", 2.936, 1.695, 35.318], ["Ti", 1.468, 0.847, 37.633], ["Ti", 2.936, 1.695, 39.945], ["Ti", 1.468, 0.847, 42.262], ["Ti", 2.936, 1.695, 44.573], ["Ti", 1.468, 0.847, 46.886], ["Ti", 2.936, 1.695, 49.205], ["Ti", 1.468, 0.847, 51.49], ["Ti", 2.936, 1.695, 53.893], ["Ti", 1.468, 0.847, 56.091]], "their_moments_muB": [0.9, -0.27, 0.08, -0.03, 0.01, 0.0, 0.0, 0.0, 0.0, 0.0, 0.0, 0.0, 0.0, 0.0, 0.0, 0.0, 0.0, -0.01, 0.03, -0.08, 0.27, -0.9]}, "notes_on_the_results": {"doubts": ["It has moments in r²SCAN, unlike the bulk in these runs. r²SCAN tends to overestimate a metal's moments, so they may be too large or spurious.", "The methods differ by over half on the largest moment, which is part of their spread."]}, "run_times": ["r²SCAN relaxation of a bulk crystal, in VASP, 2 runs (2 atoms): 20 to 37 s each on 16 vCPUs (Intel Xeon).", "r²SCAN bands of a bulk crystal, in VASP (2 atoms): 178 s on 16 vCPUs (AMD EPYC).", "PBEsol relaxation of a bulk crystal, in VASP, 2 runs (2 atoms): 11 to 24 s each on 16 vCPUs (AMD EPYC, Intel Xeon).", "PBEsol bands of a bulk crystal, in VASP (2 atoms): 70 s on 16 vCPUs (AMD EPYC).", "RPBE relaxation of a bulk crystal, in VASP, 2 runs (2 atoms): 8 to 22 s each on 16 vCPUs (AMD EPYC, Intel Xeon).", "RPBE bands of a bulk crystal, in VASP (2 atoms): 111 s on 16 vCPUs (Intel Xeon).", "PBEsol relaxation of a film, in VASP, 2 runs (22 atoms): 3,223 to 12,977 s each on 16 vCPUs (AMD EPYC, Intel Xeon).", "r²SCAN relaxation of a film, in VASP, 2 runs (22 atoms): 6,062 to 12,297 s each on 16 vCPUs (AMD EPYC).", "r²SCAN single point of a film, in VASP, 3 runs (22 atoms): 7,053 to 10,711 s each on 16 vCPUs (AMD EPYC, Intel Xeon).", "r²SCAN bands of a film, in VASP (22 atoms): 23,040 s on 16 vCPUs (Intel Xeon).", "r²SCAN single point of a bulk crystal, in VASP (2 atoms): 41 s on 16 vCPUs (AMD EPYC).", "PBEsol bands of a film, in VASP (22 atoms): 5,319 s on 16 vCPUs (AMD EPYC).", "PBEsol single point of a film, in VASP (22 atoms): 4,508 s on 16 vCPUs (Intel Xeon).", "PBEsol single point of a bulk crystal, in VASP (2 atoms): 23 s on 16 vCPUs (AMD EPYC).", "RPBE bands of a film, in VASP (22 atoms): 6,834 s on 16 vCPUs (AMD EPYC).", "RPBE single point of a film, in VASP (22 atoms): 1,774 s on 16 vCPUs (Intel Xeon).", "RPBE single point of a bulk crystal, in VASP (2 atoms): 43 s on 16 vCPUs (Intel Xeon)."]}